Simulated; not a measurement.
{"formula": "Mg3Ag3Zn2Ga", "space_group": "P-62m", "property": "relaxed structure and formation energy", "method": {"name": "r²SCAN", "program": "dft", "known_error": "On alloys and other crystals with few anions or none in our tests, it missed measured formation enthalpies by 0.05 eV per atom and volumes by 1.5% on average. Its competing phases and elements may have used any of our builds. Put on one zero, their energies agreed within 0.13 meV per atom in nine of ten, but about one magnetic run in fifty ended in another state."}, "notes": ["A learned potential took the relaxation's first steps, and DFT finished it. No distortion of lower symmetry was looked for, except any that an order of spins or orbitals brings, so the crystal may be unstable against one.", "The hull is built from a list of measured and predicted phases of these elements, in the same method. Most of those were relaxed by a learned potential and then loosely by DFT, which in a few left the potential's cell as it was.", "In our tests the cohesive energies of 22 transition metals missed by 0.4 eV per atom on average, and a compound carries its elements' errors in proportion.", "The states at the Fermi level are averaged over about 0.1 eV.", "The formation energy is relative to hcp Mg, fcc Ag, hcp Zn and α-Ga.", "Our list of phases has no other structure of this formula, so none was compared."], "values": {"formation_energy_eV_per_atom": -0.089, "energy_above_hull_meV_per_atom": 76, "cohesive_energy_eV_per_atom": 2.26, "band_gap_eV": 0.0, "states_at_fermi_level_per_eV_per_atom": 0.27, "unenhanced_sommerfeld_coefficient_mJ_per_K2_per_mol_of_atoms": 0.65, "density_g_per_cm3": 6.45, "volume_Å3_per_atom": 17.08, "magnetic_order": "none", "dimensions_of_bonding": 3, "is_polar": false, "nearest_neighbours_Å": {"Mg–Zn": 2.72, "Mg–Ga": 2.76, "Ag–Zn": 2.86}, "neighbours": {"Mg": "2 Zn at 2.72 Å, 2 Ga at 2.76 Å, 6 Ag (2 at 2.94 and 4 at 3.03 Å) and 2 Mg at 2.95 Å [anticuboctahedron]", "Ag": "4 Zn at 2.86 Å, 1 Ga at 2.89 Å, 6 Mg (2 at 2.94 and 4 at 3.03 Å) and 2 Ag at 2.95 Å", "Zn": "3 Mg at 2.72 Å, 6 Ag at 2.86 Å and 2 Zn at 2.95 Å", "Ga": "6 Mg at 2.76 Å, 3 Ag at 2.89 Å and 2 Ga at 2.95 Å"}, "lowest_mixture_of_other_formulas": [{"formula": "MgAgZn", "space_group": "Imma", "share_of_atoms": 0.667, "formation_energy_eV_per_atom": -0.17, "structure_is_by_analogy": true}, {"formula": "MgAgGa", "space_group": "P-62m", "share_of_atoms": 0.333, "formation_energy_eV_per_atom": -0.156, "structure_is_by_analogy": true}], "energy_above_that_mixture_meV_per_atom": 76}, "structure": {"cell": {"a": 7.76, "c": 2.947}, "sites": [["Mg", "3f", 0.3001, 0, 0], ["Ag", "3g", 0.628, 0, 0.5], ["Zn", "2c", "1/3", "2/3", 0], ["Ga", "1b", 0, 0, 0.5]], "relaxed_in": "r²SCAN", "before_relaxation": {"source": "a calculated one from the Alexandria database", "space_group": "P-62m", "cell": {"a": 7.856, "c": 2.972}, "sites": [["Mg", "3f", 0.3001, 0, 0], ["Ag", "3g", 0.6287, 0, 0.5], ["Zn", "2c", "1/3", "2/3", 0], ["Ga", "1b", 0, 0, 0.5]]}}, "notes_on_the_results": {"notes": ["No lower state came from starting with parallel spins."]}, "run_times": {"relaxation_and_ground_state": ["The learned potential PET-MAD, first guess at the structure, which DFT may not use (9 atoms): 13 s on 4 vCPUs (AMD EPYC).", "r²SCAN single point, 5 runs (9 atoms): from 9 s (300 k-points, light settings) to 21 s (833 k-points) on 4 vCPUs (AMD EPYC), summing to 77 s.", "r²SCAN relaxation (9 atoms, 325 k-points, 5 steps): 26 s on 4 vCPUs (AMD EPYC).", "r²SCAN single point with band energies (9 atoms, 325 k-points, bands at 156 k-points): 16 s on 16 vCPUs (AMD EPYC).", "Together these used 12 vCPU-minutes."]}}